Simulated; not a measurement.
{"what": "Modifying a surface, as before an etch: added HBr, on bare wurtzite ZnO(10-10)", "coverage": "2 HBr molecules in the cell, which is 1.5 per nm², or 1/4 for each (1×1) cell of the unreconstructed face", "series": "The coverage changes, through 1, 2, 4, 6, 8 and 12 in the cell.", "method": "Plane-wave PAW DFT in our DFT code, with a smooth cutoff centred on 570 eV, a Γ-centred 2×2 mesh, a dipole correction, and Gaussian smearing of 0.02 eV, extrapolated to zero. Slabs and gases were relaxed in r²SCAN+rVV10. RPBE, rev-vdW-DF2 and HSE06 are single points on the r²SCAN+rVV10 structures and lattice, and of those only rev-vdW-DF2 has dispersion. The cell keeps the untreated lattice, so a modified layer can be strained. Energies have no zero-point, thermal or spin–orbit terms, and none is a barrier. Each slab's energy had a search for lower electronic states, spin-polarised ones included (a lighter one in HSE06). Each gas is the lowest of a few shapes, in each functional's own lowest spin, which needn't be the measured ground state.", "starting_surface": "Zn₆₄O₆₄, over 134.1 Å². The slab was cut from the bulk crystal, with 4 bilayers, of which the lowest 2 are held. Its back is bare and relaxed.", "search": "Basin hopping with short anneals, on the learned potentials PET-MAD-XS and PET-MAD-S (1.6), which have no spin, tried 7,548 structures, with the added atoms on the surface, in its bonds and beneath it. The lowest structures with other added elements were also tried here, first on a learned potential. The surface's own atoms could move, but none was added or lost. A structure didn't count if a molecule had come off (but for a hydride that hydrogen bonds hold), if two like added atoms had bonded, if one lay among the held atoms, or if it stood over 6 Å above the starting top. DFT calculated 16 of them and relaxed 12, with PET-MAD-S choosing the optimiser's steps. The lowest in this cell needn't be the real surface's form, nor one that it can reach.", "known_errors": "This surface's values haven't been checked against measurements. On elemental metals, r²SCAN+rVV10 overbound 14 measured adatoms by a mean 12% of their bonds (0.41 eV), and RPBE erred by 5%. Against nine measured enthalpies of reactions among main-group gases, the bare electronic energies were off by a mean 2% (0.16 eV) in r²SCAN+rVV10, 8% in RPBE, 5% in rev-vdW-DF2 and 2% in HSE06. Against four of tungsten's fluorides, which also lack spin–orbit coupling, r²SCAN+rVV10 overbound by a mean 7% (0.9 eV). Removal energies haven't been checked against measurements, and aren't etch rates. They can jump by several eV between coverages, with how well the hole heals. Of about 1,600 whose remaining atoms another calculation also reached, a fifth were over 10% lower with the rest in its lowest known form. RPBE's removal energies can be far below the others'. In one test each on Si, TiN and HfO₂, relaxing the slabs in RPBE at its own volume raised them by 1, 5 and 19% (up to 0.65 eV), which closed under a fifth of that difference. A second search, twice as hard and from another seed, ended over 0.05 eV a cell above or below the first in 3 of 78 plain overlayers, and in 33 of 76 rebuilt layers. Those 33 differed by a median 3% of the mean reaction energy (0.04 eV), and four by over 10%. On the same structures and one k-point, VASP differed from our DFT code by a mean 0.7% in both 173 reaction energies (0.01 eV) and 100 removal energies (0.03 eV).", "lowest_structure_in_r²SCAN+rVV10": "The added atoms lie on the surface, and break none of its back bonds. Still whole: 0 of the 2 HBr.", "reaction_energies_eV (negative is downhill)": [{"reaction": "HBr(g) → HBr(surface, split or whole)", "mean_from_the_starting_surface": {"r²SCAN+rVV10": -2.56, "RPBE": -1.93, "rev-vdW-DF2": -2.31, "HSE06": -2.34}, "methods_on_its_sign": "they agree", "mean_from_1_to_2_in_the_cell": {"r²SCAN+rVV10": -2.7, "RPBE": -2.05, "rev-vdW-DF2": -2.45, "HSE06": -2.48}}], "taking_off_an_atom": {"about": "The energy to take one atom of the surface into the gas, alone or with ligands from within 5 Å. PET-MAD-S ranked up to 12 unlike atoms that have enough within that reach, mostly with only their own and the nearest others, and DFT relaxed what the easiest of those left behind. That had no further search, so each value is an upper bound on its reaction's energy in this cell. A lone atom was taken from a modified site. Bonds and moves are net changes, since a like atom can drop into the hole. Only these products were tried.", "from_this_surface": [{"leaves_as": "ZnBr₂(g)", "its_unpaired_electrons_in_r²SCAN+rVV10": 0, "energy_eV": {"r²SCAN+rVV10": 4.56, "RPBE": 2.67, "rev-vdW-DF2": 3.91, "HSE06": 3.72}, "methods_on_the_sign": "they agree", "bonds_cut": {"Zn–O": 4, "Zn–Br": 4}, "its_ligands": "It had none of its 2 ligands, and took 2 from other atoms.", "atoms_tried": 1, "largest_move_of_the_rest_Å": 1.53, "with_the_rest_in_its_lowest_known_form": {"about": "Another calculation reached a lower structure of the remaining atoms, by taking ZnCl₂ off the surface with added HCl (2 in the cell). Getting there from this one may take several hops, which weren't calculated.", "energy_eV": {"r²SCAN+rVV10": 3.79, "RPBE": 1.97, "rev-vdW-DF2": 3.19, "HSE06": 2.92}}}, {"leaves_as": "H₂O(g)", "its_unpaired_electrons_in_r²SCAN+rVV10": 0, "energy_eV": {"r²SCAN+rVV10": 3.82, "RPBE": 2.85, "rev-vdW-DF2": 3.41, "HSE06": 3.52}, "methods_on_the_sign": "they agree", "bonds_cut": {"Zn–O": 4, "O–H": 2}, "its_ligands": "It had none of its 2 ligands, and took 2 from other atoms.", "atoms_tried": 1, "largest_move_of_the_rest_Å": 0.81, "with_the_rest_in_its_lowest_known_form": {"about": "Another calculation reached a lower structure of the remaining atoms, as the surface with O replaced by 2 Br (1 in the cell). Getting there from this one may take several hops, which weren't calculated.", "energy_eV": {"r²SCAN+rVV10": 2.33, "RPBE": 1.78, "rev-vdW-DF2": 2.13, "HSE06": 2.16}}}]}, "the_modified_layer": {"about": "All in r²SCAN+rVV10, as means over each group. For the surface's own atoms, two numbers are the values before and after the modification. Bonds are judged by distance. A back bond joins two of the starting surface's atoms, other than H and terminal groups, and counts as broken once it's 25% longer or another atom has gone into it. ICOHP (more negative for a stronger covalent bond, and not a bond energy) and the bond order ICOBI come from our DFT code's own, still provisional projection, and compare only between bonds of the same elements. Bader's charges are left out where their basins are in doubt. Löwdin's depend on the projection, and show only trends.", "added_atoms": [{"atoms": "2 Br, bonded to 2 Zn", "height_over_those_Å": 1.96, "Bader_charge_e": -0.57, "Löwdin_charge_e": -0.56, "Br–Zn": {"length_Å": 2.514, "range_Å": [2.47, 2.56], "ICOHP_eV": -1.54, "ICOBI": 0.27}}, {"atoms": "2 H, bonded to 1 O", "height_over_those_Å": 0.9, "Bader_charge_e": 0.59, "Löwdin_charge_e": 0.41, "H–O": {"length_Å": 0.969, "ICOHP_eV": -9.28, "ICOBI": 0.78}}], "lowest_and_highest_added_atom_over_the_starting_top_Å": [0.89, 1.96], "mean_distance_to_the_nearest_like_added_atom_Å": {"Br": 5.2, "H": 5.94}, "the_surface's_atoms": [{"atoms": "2 O, bonded to 1 H of the added atoms", "rise_Å": -0.01, "Bader_charge_e": [-1.24, -1.25], "change_of_Löwdin_charge_e": 0.24, "back_bonds_an_atom": {"before": 3.0, "kept": 3.0}, "kept_back_bonds": {"to": "Zn", "length_Å": [1.885, 2.042], "ICOHP_eV": [-2.56, -1.61], "ICOBI": [0.339, 0.193]}}, {"atoms": "4 Zn, bonded to 1 Br of the added atoms", "rise_Å": 0.34, "Bader_charge_e": [1.24, 1.25], "change_of_Löwdin_charge_e": -0.02, "back_bonds_an_atom": {"before": 3.0, "kept": 3.0}, "kept_back_bonds": {"to": "O", "length_Å": [1.888, 1.966], "ICOHP_eV": [-2.41, -1.96], "ICOBI": [0.328, 0.252]}}], "broken_back_bonds_in_the_cell": 0}, "levels_eV": {"about": "The edges are the highest filled and lowest empty levels on the mesh, from the vacuum over the top face. The whole slab's are often states of its untreated back. They are a thin slab's, which may be surface states, and aren't the bulk's ionisation energy or electron affinity.", "edges": {"r²SCAN+rVV10": {"before": {"whole_slab": [-5.91, -4.65]}, "after": {"whole_slab": [-6.12, -4.81]}}, "HSE06": {"before": {"whole_slab": [-6.7, -4.17]}, "after": {"whole_slab": [-6.96, -4.38]}}}, "rise_of_the_vacuum_level_over_the_held_atoms'_potential": {"r²SCAN+rVV10": 0.18, "RPBE": 0.21, "rev-vdW-DF2": 0.13, "HSE06": 0.24}}, "other_structures": {"others_that_r²SCAN+rVV10_relaxed_to_within_0.01_to_0.2_eV_a_cell": 5, "some_with_other_sites_or_bonds (which needn't be the next lowest)": [{"r²SCAN+rVV10_energy_above_this_one_eV_a_cell": 0.04, "added_atoms": "2 H bonded to 1 O; 1 Br bonded to 1 Zn; 1 Br bonded to 2 Zn. Broken bonds of the surface's own: 0."}, {"r²SCAN+rVV10_energy_above_this_one_eV_a_cell": 0.61, "added_atoms": "2 H bonded to 1 O; 1 Br bonded to 1 Zn; 1 Br bonded to 2 Zn. Broken bonds of the surface's own: 1."}]}, "structure": {"about": "Relaxed in r²SCAN+rVV10, in Cartesian Å, and without its 64 deepest atoms.", "cell": [[12.903, 0.0, 0.0], [0.0, 10.392, 0.0], [0.0, 0.0, 29.0]], "added": ["Br 9.69 2.05 13.27", "Br 9.67 7.24 13.27", "H 8.24 4.78 12.21", "H 11.12 9.97 12.21"], "others": ["Zn 11.15 7.60 11.33", "Zn 8.21 2.41 11.33", "O 1.59 9.73 11.33", "O 4.86 4.53 11.33", "O 8.10 4.46 11.31", "O 11.25 9.65 11.31", "O 4.83 9.76 11.30", "O 1.62 4.56 11.30", "Zn 8.18 7.88 11.29", "Zn 11.17 2.68 11.29", "O 8.09 9.76 11.24", "O 11.27 4.56 11.24", "Zn 1.60 7.91 11.00", "Zn 4.86 2.71 11.00", "Zn 1.58 2.74 10.99", "Zn 4.88 7.94 10.99", "Zn 3.20 10.35 10.51", "Zn 3.25 5.16 10.51", "Zn 6.45 10.35 10.50", "Zn 0.00 5.16 10.50", "O 6.53 7.13 10.46", "O 12.82 1.94 10.46", "O 12.82 7.16 10.45", "O 6.53 1.96 10.45", "Zn 6.41 5.18 10.45", "Zn 0.04 10.38 10.45", "O 3.22 1.94 10.38", "O 3.24 7.14 10.38", "Zn 9.75 5.17 10.31", "Zn 9.61 10.36 10.31", "O 9.64 7.11 10.19", "O 9.72 1.91 10.19", "O 6.47 4.53 8.58", "O 12.89 9.73 8.58", "O 3.24 4.54 8.56", "O 3.21 9.74 8.56", "O 6.44 9.74 8.56", "O 0.01 4.55 8.55", "Zn 12.87 2.59 8.53", "Zn 6.48 7.78 8.53", "Zn 12.87 7.75 8.52", "Zn 6.49 2.56 8.52", "O 9.66 4.53 8.46", "O 9.70 9.73 8.46", "Zn 3.22 2.58 8.45", "Zn 3.23 7.77 8.45", "Zn 9.68 2.57 8.39", "Zn 9.68 7.77 8.39", "Zn 1.62 5.16 7.64", "Zn 4.83 10.36 7.64", "Zn 1.60 10.35 7.64", "Zn 4.85 5.16 7.64", "Zn 11.31 5.16 7.62", "Zn 8.04 10.35 7.62", "Zn 11.32 10.37 7.61", "Zn 8.04 5.18 7.61", "O 4.87 7.14 7.59", "O 1.59 1.94 7.59", "O 1.60 7.14 7.59", "O 4.86 1.95 7.59", "O 8.04 1.93 7.54", "O 11.32 7.12 7.54", "O 11.33 1.94 7.54", "O 8.03 7.14 7.54"]}, "run_times": ["r²SCAN+rVV10 relaxation of the starting surface in our DFT code, with other functionals' single points (128 atoms): 846 s on 16 vCPUs (AMD EPYC).", "r²SCAN+rVV10 relaxations of a gas in our DFT code, with other functionals' single points, 3 runs (2 to 3 atoms): 320 to 800 s each on 8 vCPUs (AMD EPYC).", "relaxations with the treatment undone, on the learned potential PET-MAD-S (1.6): 26 s on 16 vCPUs (AMD EPYC).", "HSE06 single points in our DFT code, from r²SCAN+rVV10's states, 2 runs (128 to 132 atoms): 46 to 99 s each on one H200.", "basin hopping on the learned potentials PET-MAD-XS and PET-MAD-S (1.6), 2 runs (132 atoms): 1,118 to 1,822 s each on 16 vCPUs (AMD EPYC).", "r²SCAN+rVV10 relaxations of a coverage's candidates in our DFT code, with other functionals' single points (132 atoms): 4,709 s on 16 vCPUs (Intel Xeon).", "relaxations with a learned potential, and not DFT (132 atoms): 1 s on one shared H100.", "r²SCAN+rVV10 relaxations of the surfaces that products leave behind, in our DFT code, with other functionals' single points (129 atoms): 1,174 s on 16 vCPUs (AMD EPYC)."]}